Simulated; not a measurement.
{"title": "Sb₂(g) → Sb₂*, on InAs(001)-β2(2×4)", "sort": "adsorption of a growth species", "process": "epitaxy on InAs from the vapour, or its doping, pretreatment or contamination", "equation": "Sb₂(g) → Sb₂*", "surface": "InAs(001)-β2(2×4): two As dimers on top and one in a trench. It is clean. In the equation, * marks a group on the surface.", "molecules": ["diantimony"], "series": [{"series": "adsorption of a growth species, as the reaction changes (crystal: InAs; face: (001)-β2(2×4); cover: none)", "what_changes": "the reaction", "here": "Sb₂(g) → Sb₂*"}, {"series": "adsorption of a growth species, as the crystal changes (reaction: Sb₂(g) → Sb₂*; face: (001)-β2(2×4); cover: none)", "what_changes": "the crystal", "here": "InAs"}, {"series": "adsorption of a growth species, as the face changes (reaction: Sb₂(g) → Sb₂*; crystal: InAs; cover: none)", "what_changes": "the face", "here": "(001)-β2(2×4)"}], "method": {"slab": "The slab has 7 atomic layers, and was built at the bulk's r²SCAN+rVV10 lattice constants. Its lowest two layers are held, as is the underside's ending of H on three dangling bonds in four. The top's reconstruction and cover were chosen, and weren't tested against others. For this record DFT relaxed all but the 56 held atoms of the slab's 124 (In₄₄As₅₆H₂₄), in a periodic cell of 17.20 by 17.20 Å at 90° (2.96 nm²) that is 25 Å high.", "dft": "Plane-wave PAW DFT in our DFT code, with a cutoff of 510 eV (around which the plane waves fade out), the single k-point (0.25, 0.25), Gaussian smearing of 0.02 eV and a dipole correction. Each gas is one molecule in a box, at the same cutoff. Structures were converged on r²SCAN+rVV10's own forces, to 0.03 eV/Å unless a doubt says otherwise, by our optimiser, in which a learned potential only chooses the next point. Each energy is then a single point with a search for lower electronic states, magnetic ones included. The values in HSE06-D3(BJ), rev-vdW-DF2, RPBE and ωB97M-V are such single points on r²SCAN+rVV10's structures, and not those methods' own minima or saddles. RPBE has no dispersion term, so can put a state that dispersion binds, as it does a large adsorbed molecule, far too high. The values on a finer k-mesh are single points on the same structures. VASP 6.6.1 repeated r²SCAN+rVV10's single points, with its own PAW datasets and a cutoff of 600 eV.", "search": "Where a state's sites or forms were searched, that was done with the potential PET-MAD (PET-MAD-S 1.6, learned from r²SCAN without spin), with D3(BJ) added. DFT relaxed the lowest few, and its lowest is given, passing over any that were seen to have split or swapped atoms. A lower form may exist. Further starts, with the molecule across two opened dimers, were built by rule. The potential also began with the molecule inside the surface's bonds, and from the forms that like molecules took on like faces."}, "known_errors": ["This sort of step hasn't been checked against measurements. Where 17 of our saddles' energies from the gas were set against experiments, mostly for small molecules on silicon and metals, r²SCAN+rVV10 was off by 0.38 eV on average (70% of their mean size), and too low in 16. On the same structures the error was 0.30 eV (55%) in rev-vdW-DF2, 0.28 eV (51%) in RPBE.", "On our structures, mostly of non-metals, VASP's single points repeated 133 of r²SCAN+rVV10's barriers to 0.008 eV on average (1% of their mean size), and 159 reaction energies to 0.012 eV (1%). A finer k-mesh moved such values by under 0.01 eV on average (under 1%), and by 0.17 eV at most.", "Energies are electronic ones, extrapolated to no smearing, with no zero-point, thermal or entropy terms and no spin–orbit coupling. They hold for this slab and coverage, and the slab's size wasn't varied for this case."], "doubts": ["Some of these results are doubtful; see the notes after them."], "values": [{"quantity": "adsorption energy", "definition": "The energy with the molecule in the lowest place that was found, less that of the surface and the molecule apart, so it's negative where it binds. No path from the gas was calculated.", "eV": {"r²SCAN+rVV10": -2.83, "HSE06-D3(BJ)": -3.27, "rev-vdW-DF2": -2.4, "RPBE": -1.74, "r²SCAN+rVV10 on a finer k-mesh": -2.84, "r²SCAN+rVV10 in VASP": -2.82}, "agreement": "The slab's 3 methods with dispersion agree on the sign, and span 0.87 eV, or 31% of r²SCAN+rVV10's value. RPBE, without dispersion, has the same sign as r²SCAN+rVV10."}], "notes": ["In ωB97M-V the atoms' moments differ much from r²SCAN+rVV10's in the state “Sb₂ in the gas”."], "states": {"about": "All of these are r²SCAN+rVV10's, unless a key names another method. An atom's number is its place in the cell, and a bonded neighbour is any atom within about 1.3 times the sum of the covalent radii, which at a saddle can be a mere contact. Bader's charges are left out where their basins were doubtful, and on a slab with covalent bonds between like atoms, where their signs can mislead. Löwdin's are on another scale, and are too positive by the electrons that their orbitals miss, as their mean shows. A slab's gap and edges are those of the whole thin slab at its k-points, surface states and underside included, so they aren't the material's own. Those points omit Γ, so they can overstate even the slab's gap, and serve only to compare states. Where a molecule has no bound empty level, its LUMO is a state of its box. The dipole is the whole cell's, and is positive where its positive end is on top.", "each": [{"state": "the surface", "formula": "In₄₄As₅₆H₂₄", "forms_relaxed_by_dft": 1, "loewdin_charges_e": {"mean of all atoms": 0.03}, "gap_eV": {"r²SCAN+rVV10": 1.1, "HSE06-D3(BJ)": 1.47}, "band_edges_from_the_vacuum_eV": {"r²SCAN+rVV10": {"highest_filled": -5.26, "lowest_empty": -4.15}, "HSE06-D3(BJ)": {"highest_filled": -5.45, "lowest_empty": -3.98}}, "dipole_e_Å": -0.65}, {"state": "Sb₂ in the gas", "formula": "Sb₂", "bonded_neighbours_Å": {"Sb1": "Sb2 2.48", "Sb2": "Sb1 2.48"}, "loewdin_charges_e": {"Sb1": 0.05, "Sb2": 0.05, "mean of all atoms": 0.05}, "homo_lumo_gap_eV": {"r²SCAN+rVV10": 2.58, "HSE06-D3(BJ)": 3.0}}, {"state": "Sb₂ on the surface", "formula": "In₄₄Sb₂As₅₆H₂₄", "forms_relaxed_by_dft": 12, "bonded_neighbours_Å": {"Sb125": "As6 2.66, As4 2.66, Sb126 2.99", "Sb126": "As3 2.65, As5 2.65, Sb125 2.99"}, "loewdin_charges_e": {"Sb125": 0.23, "Sb126": 0.23, "mean of all atoms": 0.03}, "gap_eV": {"r²SCAN+rVV10": 1.21, "HSE06-D3(BJ)": 1.56}, "band_edges_from_the_vacuum_eV": {"r²SCAN+rVV10": {"highest_filled": -5.25, "lowest_empty": -4.04}, "HSE06-D3(BJ)": {"highest_filled": -5.44, "lowest_empty": -3.87}}, "dipole_e_Å": -0.6, "positions_Å": "As3 4.53 6.29 16.34; As4 8.56 6.28 16.34; As5 4.54 10.91 16.35; As6 8.56 10.91 16.36; Sb125 8.04 8.59 17.54; Sb126 5.05 8.60 17.55"}]}, "notes_on_the_results": {"doubts": ["With the molecule on it, the slab's own As3–As5 and As4–As6 parted, so the adsorption energy includes that opening."]}, "run_times": ["relaxations with the learned potential PET-MAD and D3(BJ), 2 runs (126 atoms): 110 to 221 s each on 8 vCPUs (Intel Xeon).", "r²SCAN+rVV10 relaxation in our DFT code, with the learned potential PET-MAD choosing the steps, 14 runs (124 to 126 atoms): 120 to 2,540 s each on 16 vCPUs (AMD EPYC, Intel Xeon).", "r²SCAN+rVV10 single point in our DFT code, with a search for lower electronic states, 11 runs (124 to 126 atoms): 241 to 1,007 s each on 16 vCPUs (AMD EPYC, Intel Xeon).", "rev-vdW-DF2 single point in our DFT code, with a search for lower electronic states, 2 runs (124 to 126 atoms): 178 to 252 s each on 16 vCPUs (AMD EPYC, Intel Xeon).", "RPBE single point in our DFT code, with a search for lower electronic states, 2 runs (124 to 126 atoms): 103 to 198 s each on 16 vCPUs (AMD EPYC, Intel Xeon).", "HSE06-D3(BJ) single point in our DFT code, with a search for lower electronic states, 2 runs (124 to 126 atoms): 43 to 46 s each on one H100.", "r²SCAN+rVV10 single point in our DFT code, with a search for lower electronic states, 2 runs (124 to 126 atoms): 625 to 2,171 s each on 60 vCPUs (AMD EPYC, Intel Xeon).", "r²SCAN+rVV10 relaxation of a molecule in our DFT code, with the learned potential PET-MAD choosing the steps (2 atoms): 13 s on 8 vCPUs (AMD EPYC).", "r²SCAN+rVV10 single point of a molecule in our DFT code, with a search for lower electronic states, 2 runs (2 atoms): 21 to 43 s each on 8 vCPUs (AMD EPYC, Intel Xeon).", "rev-vdW-DF2 single point of a molecule in our DFT code, with a search for lower electronic states (2 atoms): 13 s on 8 vCPUs (AMD EPYC).", "RPBE single point of a molecule in our DFT code, with a search for lower electronic states (2 atoms): 8 s on 8 vCPUs (AMD EPYC).", "HSE06-D3(BJ) single point of a molecule in our DFT code, with a search for lower electronic states (2 atoms): 14 s on 8 vCPUs (AMD EPYC).", "ωB97M-V single point of a molecule in our DFT code, with a search for lower electronic states (2 atoms): 98 s on 8 vCPUs (AMD EPYC).", "a run of our DFT code that needed more memory, 3 runs (126 atoms): 220 to 623 s each on 16 vCPUs (AMD EPYC, Intel Xeon).", "r²SCAN+rVV10 single point in our DFT code, with a search for lower electronic states, 3 runs (126 atoms): 350 to 848 s each on 32 vCPUs (AMD EPYC, Intel Xeon).", "ωB97M-V single point in our DFT code, with a search for lower electronic states (126 atoms): 130 s on one H100."]}